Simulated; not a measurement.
{"formula": "HfZrO4", "space_group": "P-1", "property": "a dopant's or impurity's charge states, levels and formation energy", "of": {"defect": "interstitial Pt"}, "series": ["Guests between the atoms in HfZrO4 (P-1)", "Pt between the atoms in different crystals"], "results": {"r²SCAN": {"method": {"name": "r²SCAN supercell at one k-point, searched from several starting structures in PBEsol, corrected for its size, and set against HSE06's band edges, with the energies of the states that are stable or nearly so from a larger supercell of 144 atoms", "program": "VASP 6.6.1 for the supercells and the alignment of the band edges, and our DFT code for the host's permittivities, gap in HSE06 and competing phases, with our own scripts for the search, the relaxations and the size correction", "known_error": "As it's run here, against 10 measured levels of interstitials (all in Si or Ge), this method was 0.08 eV off on average, or 7% of the gap (18% at worst), where guessing mid-gap is 27% off. Any that it didn't find in the gap (2) count as at its edge. That passed our mark. As it's run here, against 33 measured levels of 4d and 5d metals on a site (21 in Si or Ge), this method was 0.18 eV off on average, or 14% of the gap (35% at worst), and mostly too high, where guessing mid-gap is 26% off. Any that it didn't find in the gap (5) count as at its edge. That passed our mark. The tests of the method as it's run here weren't blind: the calculation, and our rules for which values count, were refined after results on those cases had been seen, though nothing was fitted to them. Formation energies were checked only for 8 interstitial 3d metals in Si, and were 0.43 eV (16%) from measured ones on average, and mostly too low.", "formation_energies": "They are VASP's, all lowered by 0.13 eV, which is our DFT code's difference from it on single points at a charge of +2, each with its own elements. That is because VASP's PAW files here are lighter. At a charge of −2 the shifted energy still lies about 0.12 eV below our DFT code's."}, "values": {"host_band_gap_in_HSE06_eV": 5.38, "stable_charges": [4, 2, 0, -2], "further_charges_may_be_stable": true, "transition_levels": [{"charges": "+4/+2", "above_valence_band_eV": 0.84, "below_conduction_band_eV": 4.54}, {"charges": "+2/0", "above_valence_band_eV": 3.27, "below_conduction_band_eV": 2.11}, {"charges": "0/-2", "above_valence_band_eV": 4.18, "below_conduction_band_eV": 1.19}], "formation_energy_with_fermi_level_at_valence_band_top_eV": {"+4": -3.13, "+3": -2.15, "+2": -1.45, "+1": 2.32, "0": 5.09, "-1": 9.65, "-2": 13.46}, "formation_energy_with_fermi_level_in_mid_gap_eV": 3.93, "growth_for_these_energies": {"favours_the_defect": "most", "chemical_potentials_from_elements_at_0_K_eV": {"Pt": 0.0}, "in_equilibrium_with": ["elemental Pt"]}, "capture_of_a_carrier": {"charge_before": 0, "captures": "hole", "zero_phonon_line_eV": 2.78, "relaxation_energy_eV": 1.33, "mean_phonon_energy_meV": null, "huang_rhys_factor": null, "classical_barrier_to_nonradiative_capture_eV": null, "emission_peak_if_radiative_eV": 1.45, "emission_width_at_300_K_eV": null}}, "bader_charges": {"method": "Bader's partition of r²SCAN's density in our DFT code, on VASP's structures and spins, in units of e. They are usually much smaller than formal charges.", "by_the_cell's_charge": {"+4": {"guest": 1.42, "nearest_neighbours": [{"element": "O", "count": 6, "mean_charge": -1.17, "in_the_perfect_crystal": -1.34}]}, "+2": {"guest": 0.74, "nearest_neighbours": [{"element": "O", "count": 4, "mean_charge": -1.21, "in_the_perfect_crystal": -1.33}]}, "0": {"guest": -0.07, "nearest_neighbours": [{"element": "O", "count": 3, "mean_charge": -1.25, "in_the_perfect_crystal": -1.34}]}, "−2": {"guest": -0.87, "nearest_neighbours": [{"element": "Hf", "count": 2, "mean_charge": 2.59, "in_the_perfect_crystal": 2.73}, {"element": "Zr", "count": 1, "mean_charge": 2.55, "in_the_perfect_crystal": 2.69}, {"element": "O", "count": 4, "mean_charge": -1.32, "in_the_perfect_crystal": -1.35}]}}}, "second_code": {"method": "Our DFT code repeated the stable states in r²SCAN as single points on VASP's structures and spins, with its own PAW files and its own energies of the elements. It then searched each for a lower electronic state, with the spin free and the atoms held. The structures, the band edges, any change in a larger supercell and any hydrogen-like estimate are taken from the first calculation, so those aren't checked.", "levels_above_valence_band": {"(+4/+2)": {"VASP_eV": 0.84, "dft_eV": 0.88, "difference_as_percent_of_the_gap": 0.7}, "(+2/0)": {"VASP_eV": 3.27, "dft_eV": 3.32, "difference_as_percent_of_the_gap": 0.9}, "(0/−2)": {"VASP_eV": 4.18, "dft_eV": 4.2, "difference_as_percent_of_the_gap": 0.2}}, "formation_energy_from_the_elements_in_mid_gap": {"VASP_eV": 4.06, "dft_eV": 3.93, "difference_as_percent": -3.2}, "search_by_charge": {"+4": "It found no state more than 0.05 eV lower.", "+2": "It found no state more than 0.05 eV lower.", "0": "It found no state more than 0.05 eV lower.", "−2": "It found no state more than 0.05 eV lower."}}, "g0w0": {"method": "Our DFT code ran G₀W₀ from r²SCAN, without spin–orbit coupling, on the host's own cell, with a k-mesh of 3×3×3, and on the defect's closed shells, with the supercell's 72 sites and one k-point. A closed shell's quasiparticle gives the level with the atoms held, and our own code corrects that for the cell's size, taking its charge as a point. VASP's energy of the relaxation that follows is added where an electron leaves, and subtracted where one arrives. A level that takes several electrons at once is the mean of its steps. These levels weren't converged in the cell's size or checked against measurements, and a d or f level can depend strongly on the functional from which G₀W₀ starts.", "host's_gap_eV": 5.74, "levels": {"(+4/+2)": {"r²SCAN's_level_as_percent_of_HSE06's_gap": 16, "G₀W₀'s_level_above_its_valence_band_eV": 0.68, "as_percent_of_its_gap": 12, "steps": [{"from_charge": 4, "to_charge": 3, "G₀W₀'s_level_with_the_atoms_held_eV": 2.92, "r²SCAN's_relaxation_energy_eV": 2.04, "change_in_a_larger_supercell_eV": 0.08}, {"from_charge": 2, "to_charge": 3, "G₀W₀'s_level_with_the_atoms_held_eV": -0.12, "r²SCAN's_relaxation_energy_eV": 0.55, "change_in_a_larger_supercell_eV": -0.02}]}, "(+2/0)": {"r²SCAN's_level_as_percent_of_HSE06's_gap": 61, "G₀W₀'s_level_above_its_valence_band_eV": 3.36, "as_percent_of_its_gap": 59, "steps": [{"from_charge": 2, "to_charge": 1, "G₀W₀'s_level_with_the_atoms_held_eV": 5.03, "r²SCAN's_relaxation_energy_eV": 1.14, "change_in_a_larger_supercell_eV": 0.02}, {"from_charge": 0, "to_charge": 1, "G₀W₀'s_level_with_the_atoms_held_eV": 1.49, "r²SCAN's_relaxation_energy_eV": 1.33, "change_in_a_larger_supercell_eV": -0.02}]}, "(0/−2)": {"r²SCAN's_level_as_percent_of_HSE06's_gap": 78, "G₀W₀'s_level_above_its_valence_band_eV": 4.45, "as_percent_of_its_gap": 78, "steps": [{"from_charge": 0, "to_charge": -1, "G₀W₀'s_level_with_the_atoms_held_eV": 5.84, "r²SCAN's_relaxation_energy_eV": 0.91, "change_in_a_larger_supercell_eV": 0.03}, {"from_charge": -2, "to_charge": -1, "G₀W₀'s_level_with_the_atoms_held_eV": 2.85, "r²SCAN's_relaxation_energy_eV": 1.0, "change_in_a_larger_supercell_eV": 0.08}]}}}}, "HSE06": {"method": {"name": "HSE06 supercell at one k-point, with the atoms relaxed from where r²SCAN left them after a search in PBEsol, and corrected for its size, with r²SCAN's changes of energy in a larger supercell of 144 atoms", "program": "Our DFT code, after the semilocal runs in VASP 6.6.1, with our own scripts for the search, the relaxations and the size correction", "known_error": "As it's run here, against 9 measured levels of interstitials (all in Si or Ge), this method was 0.13 eV off on average, or 12% of the gap (28% at worst), where guessing mid-gap is 26% off. Any that it didn't find in the gap (2) count as at its edge. That missed our pass mark, since it lacked over a fifth of the levels. It gave no value for 1 more. As it's run here, against 33 measured levels of 4d and 5d metals on a site (21 in Si or Ge), this method was 0.12 eV off on average, or 10% of the gap (32% at worst), and mostly too high, where guessing mid-gap is 26% off. Any that it didn't find in the gap (6) count as at its edge. That passed our mark. The tests of the method as it's run here weren't blind: the calculation, and our rules for which values count, were refined after results on those cases had been seen, though nothing was fitted to them."}, "values": {"host_band_gap_eV": 5.45, "stable_charges": [4, 2, 0, -2], "further_charges_may_be_stable": true, "transition_levels": [{"charges": "+4/+2", "above_valence_band_eV": 0.83, "below_conduction_band_eV": 4.62}, {"charges": "+2/0", "above_valence_band_eV": 3.43, "below_conduction_band_eV": 2.02}, {"charges": "0/-2", "above_valence_band_eV": 4.36, "below_conduction_band_eV": 1.09}]}}, "DD-RSH-CAM": {"method": {"name": "DD-RSH-CAM supercell at one k-point, with the atoms relaxed from where r²SCAN left them after a search in PBEsol, and corrected for its size, with r²SCAN's changes of energy in a larger supercell of 144 atoms", "program": "Our DFT code, after the semilocal runs in VASP 6.6.1, with our own scripts for the search, the relaxations and the size correction", "known_error": "As it's run here, against 9 measured levels of interstitials (all in Si or Ge), this method was 0.23 eV off on average, or 20% of the gap (54% at worst), and mostly too high, where guessing mid-gap is 26% off. Any that it didn't find in the gap (2) count as at its edge. That missed our pass mark, since it lacked over a fifth of the levels. It gave no value for 1 more. As it's run here, against 31 measured levels of 4d and 5d metals on a site (21 in Si or Ge), this method was 0.17 eV off on average, or 13% of the gap (32% at worst), and mostly too high, where guessing mid-gap is 25% off. Any that it didn't find in the gap (6) count as at its edge. That passed our mark. It gave no value for 2 more. The tests of the method as it's run here weren't blind: the calculation, and our rules for which values count, were refined after results on those cases had been seen, though nothing was fitted to them."}, "values": {"host_band_gap_eV": 6.53, "stable_charges": [4, 2, 0, -2], "further_charges_may_be_stable": true, "transition_levels": [{"charges": "+4/+2", "above_valence_band_eV": 1.39, "below_conduction_band_eV": 5.14}, {"charges": "+2/0", "above_valence_band_eV": 4.19, "below_conduction_band_eV": 2.34}, {"charges": "0/-2", "above_valence_band_eV": 5.09, "below_conduction_band_eV": 1.43}]}}}, "agreement": "The functionals r²SCAN, HSE06 and DD-RSH-CAM agree that this defect can turn positive (a donor level) or negative (an acceptor level), and that it is stable at a charge of +4, +2, 0 and −2. A level counts here however deep it is, and needn't dope the crystal. Further charges may be stable in each. Of the levels that can be compared, (+4/+2) differs most: r²SCAN, HSE06 and DD-RSH-CAM put it 16%, 15% and 21% of the way up their gaps, and differ by 6% of the gap. These results aren't independent: the hybrids start from r²SCAN's structures and spins, or from each other's, and try no other charge, and r²SCAN takes HSE06's band edges.", "formation_energy_from_the_elements_in_mid_gap": {"about": "The guest comes from its element at 0 K, and any atom that it replaces returns to its own, so no compound limits their chemical potentials. The Fermi level is in the middle of HSE06's gap, and each method has its own lowest charge there. The elements have r²SCAN's structures and magnetic orders in each method, but for weak moments and moves worth under 0.05 eV, and any change that r²SCAN found in a larger supercell is added in each. Unless it's noted otherwise, the r²SCAN and rev-vdW-DF2 values are VASP's, shifted by our DFT code's difference from it on single points in r²SCAN. The HSE06 value comes from the same code and supercells as its levels, with no dispersion forces. The rev-vdW-DF2 value comes from single points in VASP on r²SCAN's structures and spins, at each charge within 0.5 eV of the lowest in r²SCAN. HSE06's and rev-vdW-DF2's formation energies haven't been checked against measurements. HSE06's value rests on elemental Pt, and a hybrid is poorly suited to a metal with partly filled d bands.", "r²SCAN": {"program": "VASP, shifted towards our DFT code", "charge": 2, "energy_eV": 3.93}, "HSE06": {"program": "our DFT code", "charge": 2, "energy_eV": 3.71, "by_charge_with_fermi_level_at_valence_band_top_eV": {"+4": -3.39, "+2": -1.74, "0": 5.13, "−2": 13.85}}, "rev-vdW-DF2": {"program": "VASP, shifted towards our DFT code", "charge": 2, "energy_eV": 4.04}, "agreement": {"on_the_sign": "they agree", "spread_eV": 0.33, "spread_as_percent_of_the_mean_size": 8}}, "explaining_quantities": {"about": "These are for the first supercell, and the charges that came out stable, except those whose energy is only an estimate. Each functional relaxes from the last one's structure, and stops once it's predicted to gain under 8 meV more (16 in r²SCAN, after its first step), so distances may be a few hundredths of an Å off its own minimum, or still the last one's. One k-point can split bonds that should be equal, by as much as 6% for a soft centre in a narrow gap, and so a splitting of that size doesn't show a real distortion. A guest's move off its site may be false too. Orbitals are Kohn–Sham ones at the supercell's one k-point, which misses the band edges, and count from that functional's own valence-band top with no correction for the cell's charge, so they aren't transition levels. The nearest atoms needn't all be bonded.", "host_band_edges_on_r²SCAN's_structure_with_the_mean_potentials_aligned": {"r²SCAN": {"valence_band_top_eV": 0.0, "conduction_band_bottom_eV": 4.29}, "HSE06": {"valence_band_top_eV": -0.7, "conduction_band_bottom_eV": 4.68}}, "host_static_permittivity_in_r²SCAN_principal_values": [15.5, 19.6, 21.4], "r²SCAN": {"moments_and_shares": "within VASP's atomic spheres", "by_charge": {"+4": {"nearest_atoms_Å": {"O": [2.0, 2.0, 2.01, 2.01, 2.1, 2.1]}, "largest_move_of_a_host_atom_Å": 0.54, "the_cell's_moment_μB": 0, "highest_filled_orbital": {"eV": -0.07, "percent_on_the_guest": 20}, "lowest_empty_orbital": {"eV": 2.23, "percent_on_the_guest": 52}}, "+2": {"nearest_atoms_Å": {"O": [2.01, 2.01, 2.01, 2.01]}, "largest_move_of_a_host_atom_Å": 0.35, "the_cell's_moment_μB": 0, "highest_filled_orbital": {"eV": 0.44, "percent_on_the_guest": 52}, "lowest_empty_orbital": {"eV": 3.93, "percent_on_the_guest": 53}}, "0": {"nearest_atoms_Å": {"O": [1.99, 2.07, 2.3, 2.54]}, "largest_move_of_a_host_atom_Å": 0.38, "the_cell's_moment_μB": 0, "highest_filled_orbital": {"eV": 1.38, "percent_on_the_guest": 49}, "lowest_empty_orbital": {"eV": 4.43, "percent_on_the_guest": 10}}, "-2": {"nearest_atoms_Å": {"O": [2.2, 2.47, 2.58, 2.64], "Hf": [2.49, 2.67], "Zr": [2.65]}, "largest_move_of_a_host_atom_Å": 0.98, "the_cell's_moment_μB": 0, "highest_filled_orbital": {"eV": 2.18, "percent_on_the_guest": 30}, "lowest_empty_orbital": {"eV": 4.44, "percent_on_the_guest": 2}}}}, "HSE06": {"moments_and_shares": "Hirshfeld's and Voronoi's, in our DFT code", "by_charge": {"+4": {"nearest_atoms_Å": {"O": [1.97, 1.97, 1.99, 1.99, 2.07, 2.07]}, "largest_move_of_a_host_atom_Å": 0.59, "the_cell's_moment_μB": 0, "highest_filled_orbital": {"eV": -0.09, "percent_on_the_guest": 13}, "lowest_empty_orbital": {"eV": 3.75, "percent_on_the_guest": 43}}, "+2": {"nearest_atoms_Å": {"O": [1.99, 1.99, 2.0, 2.0]}, "largest_move_of_a_host_atom_Å": 0.34, "the_cell's_moment_μB": 0, "highest_filled_orbital": {"eV": 0.41, "percent_on_the_guest": 42}, "lowest_empty_orbital": {"eV": 5.29, "percent_on_the_guest": 7}}, "0": {"nearest_atoms_Å": {"O": [1.98, 2.06, 2.28, 2.52]}, "largest_move_of_a_host_atom_Å": 0.37, "the_cell's_moment_μB": 0, "highest_filled_orbital": {"eV": 1.69, "percent_on_the_guest": 42}, "lowest_empty_orbital": {"eV": 5.63, "percent_on_the_guest": 5}}, "-2": {"nearest_atoms_Å": {"O": [2.17, 2.45, 2.57, 2.67], "Hf": [2.51, 2.66], "Zr": [2.64]}, "largest_move_of_a_host_atom_Å": 0.98, "the_cell's_moment_μB": 0, "highest_filled_orbital": {"eV": 2.68, "percent_on_the_guest": 27}, "lowest_empty_orbital": {"eV": 5.58, "percent_on_the_guest": 5}}}}, "DD-RSH-CAM": {"moments_and_shares": "Hirshfeld's and Voronoi's, in our DFT code", "by_charge": {"+4": {"nearest_atoms_Å": {"O": [1.98, 1.97, 1.98, 1.98, 2.06, 2.06]}, "largest_move_of_a_host_atom_Å": 0.62, "the_cell's_moment_μB": 0, "highest_filled_orbital": {"eV": -0.12, "percent_on_the_guest": 6}, "lowest_empty_orbital": {"eV": 4.96, "percent_on_the_guest": 42}}, "+2": {"nearest_atoms_Å": {"O": [1.99, 1.99, 1.99, 1.99]}, "largest_move_of_a_host_atom_Å": 0.34, "the_cell's_moment_μB": 0, "highest_filled_orbital": {"eV": 0.3, "percent_on_the_guest": 40}, "lowest_empty_orbital": {"eV": 6.36, "percent_on_the_guest": 7}}, "0": {"nearest_atoms_Å": {"O": [1.98, 2.07, 2.27, 2.52]}, "largest_move_of_a_host_atom_Å": 0.38, "the_cell's_moment_μB": 0, "highest_filled_orbital": {"eV": 1.96, "percent_on_the_guest": 44}, "lowest_empty_orbital": {"eV": 6.7, "percent_on_the_guest": 5}}, "-2": {"nearest_atoms_Å": {"O": [2.17, 2.46, 2.57, 2.67], "Hf": [2.51, 2.66], "Zr": [2.65]}, "largest_move_of_a_host_atom_Å": 0.95, "the_cell's_moment_μB": 0, "highest_filled_orbital": {"eV": 3.07, "percent_on_the_guest": 28}, "lowest_empty_orbital": {"eV": 6.64, "percent_on_the_guest": 6}}}}}, "structure": {"host": {"relaxed_in": "r²SCAN", "relaxed_by": "our DFT code", "cell": {"a": 5.133, "b": 5.204, "c": 5.312, "alpha": 89.89, "beta": 80.57, "gamma": 89.85}, "sites": [["Hf", "2i", 0.2229, 0.4587, 0.2084], ["Zr", "2i", 0.2246, 0.0427, 0.7095], ["O", "2i", 0.0505, 0.7554, 0.9784], ["O", "2i", 0.052, 0.7403, 0.4782], ["O", "2i", 0.4289, 0.167, 0.3435], ["O", "2i", 0.4318, 0.3345, 0.8447]], "starting_structure": "an ordered model of a disordered alloy, made by putting other elements into a structure from the Materials Project or the Crystallography Open Database and relaxing it with the learned potential PET-OMat"}, "defect_in_r²SCAN": {"supercell_vectors_Å": [[-6.006, 5.199, -5.218], [-6.042, -5.209, -5.214], [-3.35, 0.023, 10.493]], "the_16_nearest_atoms_from_the_guest_by_charge_Å": {"+4": [["O", 0.0, -0.85, 1.81], ["O", 0.0, 0.85, -1.81], ["O", 0.58, 1.71, 0.88], ["O", -0.58, -1.71, -0.89], ["O", 1.85, -0.98, 0.0], ["O", -1.86, 0.99, -0.01], ["Hf", 1.95, 0.27, 1.77], ["Hf", -1.94, -0.27, -1.77], ["Zr", -1.33, -2.5, 1.13], ["Zr", 1.33, 2.5, -1.13], ["O", -2.88, -1.29, 0.07], ["O", 2.89, 1.28, -0.08], ["Zr", -1.26, 2.86, 1.15], ["Zr", 1.26, -2.86, -1.15], ["O", -1.86, 1.35, 2.56], ["O", 1.86, -1.35, -2.57]], "+2": [["O", 0.06, 0.93, 1.78], ["O", -0.52, 1.74, -0.87], ["O", -0.06, -0.93, -1.79], ["O", 0.52, -1.74, 0.87], ["Zr", 1.98, -0.17, 1.68], ["Zr", -1.97, 0.19, -1.69], ["O", -2.44, -1.3, -0.15], ["O", 2.45, 1.31, 0.15], ["Hf", 1.31, -2.46, -1.1], ["Hf", -1.3, 2.47, 1.1], ["O", 2.84, -1.28, -0.08], ["O", -2.84, 1.29, 0.07], ["Hf", -1.3, -2.82, 1.1], ["Hf", 1.31, 2.83, -1.11], ["O", -1.84, -1.32, 2.48], ["O", 1.85, 1.34, -2.48]], "0": [["O", -0.9, 1.35, -1.16], ["O", 1.56, -1.02, 0.91], ["O", -1.45, -1.77, -0.18], ["O", 1.26, -1.24, -1.83], ["Hf", 0.98, 0.51, 2.41], ["Hf", -2.54, 0.02, -0.79], ["Zr", 0.59, 2.62, -0.23], ["Zr", 0.49, -2.72, -0.4], ["O", -0.75, -0.64, 2.62], ["O", -0.07, 2.17, 1.81], ["Hf", 2.74, 0.04, -0.8], ["O", 2.3, 1.54, 0.72], ["O", 1.64, 1.52, -1.99], ["Hf", 0.08, 0.45, -2.98], ["O", -1.63, -0.61, -2.62], ["O", -3.04, 1.48, 0.67]], "-2": [["O", -1.35, -1.72, -0.23], ["O", 2.05, -0.94, 1.0], ["Hf", -2.33, 0.27, -0.83], ["O", 1.5, -1.09, -1.79], ["O", -0.9, 1.95, -1.54], ["Zr", 0.71, -2.53, -0.35], ["Hf", 1.21, 0.59, 2.3], ["Zr", 0.66, 2.66, -0.29], ["O", -0.52, -0.54, 2.65], ["O", 0.09, 2.28, 1.77], ["Hf", 0.24, 0.62, -2.85], ["Hf", 2.93, 0.15, -0.71], ["O", -1.46, -0.45, -2.62], ["O", 2.48, 1.67, 0.71], ["O", 1.87, 1.65, -1.97], ["Zr", -1.77, -2.01, 1.85]]}}}, "notes": {"on all the methods": ["Charges from +4 to −2 were calculated, in a supercell of 72 atoms whose images lie 9.5 Å apart. There, at one mean-value k-point, away from Γ, VASP relaxed 241 defect structures with PBEsol, and then, with r²SCAN, the best at each charge that the defect held. A relaxation stops, often at its first step in the second functional, once it is predicted to gain under 4 meV more in the first or 8 meV in the second (16 after its first step), and that gain is counted. One that runs out of steps may have up to 50 meV left. The size correction (after Kumagai and Oba) uses a static permittivity of 16 to 21 by axis. Of the structures in PBEsol, 160 began from random places, at charges of +4, +3, +2, +1, 0, −1 and −2. An earlier best structure at each such charge was also relaxed further in PBEsol, towards a tolerance of 0.2 meV. Where PBEsol left other forms near the best there, the lowest few were relaxed in r²SCAN too. Last, nine in PBEsol began from the best structure of a nearby charge. That stage, with its finds carried to nearby charges, lowered the first supercell's own state by 0.56 eV at +4. Since the first supercell's size can decide between close structures, one more of them, at a charge of −2, was relaxed in r²SCAN in a larger one too. No clearly lower state came of that.", "No charge more positive than +4 was calculated, though it may reach one, so a level may be missing, and the formation energy too high.", "Only its likeliest places and some random ones were calculated, so a lower one may have been missed.", "A guest that takes a host atom's site, and leaves that atom between the others, can count as this defect too, but the search often misses such forms. The values aren't compared with those of the two as separate defects, which may cost less.", "Only the nearest neighbours are listed, so longer bonds may be left out.", "Every value leaves out spin–orbit coupling, which in r²SCAN hardly changes the host's gap. It is strong in the 5d shell of Pt, so any level or spin that involves that shell is less sure.", "The host was relaxed with its symmetry kept. On a coarser k-mesh that both codes took, VASP's gap with the supercell's PAW files differs from our DFT code's in HSE06 by −0.027 eV (−0.5%), and in DD-RSH-CAM by −0.047 eV (−0.7%). The conduction-band bottom is set by our DFT code's gap, so depths below it from VASP's cells would change by as much against VASP's own.", "DD-RSH-CAM's share of exact exchange comes from the electronic permittivity in r²SCAN, and wasn't made self-consistent. Fitted to the screening in the random-phase approximation on r²SCAN's bands, its inverse range is 1.49 Å⁻¹.", "The search can still miss a lower structure. In 91 settled defects of a random sample, twelve further random starting structures at each charge that they held lowered the least energy at some Fermi level by over 0.1 eV in 11, in r²SCAN's first supercell. The median of those falls was 0.4 eV (17% of the gap), and the largest 1.9 eV. Counting unstable charges too, 27 of 424 states fell by over 0.1 eV. This record's search had one more round than was tested there, and how often that still misses a structure wasn't measured.", "To scale any error here, 0.1 eV is 1.9% of this crystal's gap in HSE06. The tests and other runs of ours that the methods' notes cite mostly used earlier builds of the programs."], "on r²SCAN": ["Aligned by the mean electrostatic potential, HSE06's valence-band top lies 0.70 eV below r²SCAN's, and its conduction-band bottom 0.39 eV above r²SCAN's, whose gap is 4.29 eV with the supercell's settings. Unless it is said below, a deep level stays put while those edges move, so its depth changes by that edge's shift.", "With r²SCAN, VASP also relaxed the states that are stable or nearly so in a larger supercell, of 144 atoms whose images lie 12.4 Å apart, and corrected them likewise. That changed their energies by −0.07 eV at +4, +0.01 eV at +3, −0.01 eV at +2, +0.01 eV at +1, −0.01 eV at 0, +0.02 eV at −1 and +0.10 eV at −2. The results include those changes, while the structures and the relaxation that follows a capture are the first cell's. Any other charge takes the change of the nearest one that was repeated. Counting from the valence-band top, the first cell alone gave (+4/+2) at 0.81 eV; (+2/0) at 3.27 eV; (0/−2) at 4.13 eV.", "The level (+4/+2) takes more than one electron at once (negative U), and there the charge +3 lies 0.15 eV higher. The level (+2/0) takes more than one electron at once (negative U), and there the charge +1 lies 0.49 eV higher. The level (0/−2) takes more than one electron at once (negative U), and there the charge −1 lies 0.37 eV higher.", "At a charge of +4, it has 6 O at 2.00 to 2.10 Å. At a charge of +2, it has 4 O at 2.01 Å. At a charge of 0, it has 3 O at 1.99 to 2.30 Å. At a charge of −2, it has 4 O at 2.20 to 2.64 Å, 2 Hf at 2.49 to 2.67 Å and 1 Zr at 2.65 Å, and one O atom has moved 1.0 Å away from it.", "At a charge of 0 the defect can capture a hole from the valence-band top, which frees 2.78 eV. The atoms then rearrange, by 44.0 amu^½ Å in mass-weighted distance, and give 1.33 eV to phonons, so the emission peaks at 1.45 eV. Of that relaxation, 0.32 eV is the correction for the cell's size, mostly for the ions' polarisation beyond it. The motion and its forces are only those within the cell. An atom moves by 1.5 Å or more, even to the nearest copy of the final structure. Any error in HSE06's gap passes into these energies. So this capture's relaxation probably includes a step from one well to another, which one pair of parabolas doesn't describe, and no phonon energy, Huang–Rhys factor, barrier or width is given. This capture is at the level (+1/0), 2.78 eV above the valence-band top and 2.60 eV below the conduction-band bottom. That isn't among the levels above, since the state at a charge of +1 misses being stable by 0.49 eV where it comes nearest. In that state, with one unpaired electron and 60% of the atoms' spin on one Pt, it has 4 O at 2.05 to 2.23 Å. This isn't the light of a transition within Pt's own d or f shells, which wasn't calculated. The hole is taken from its band's edge, though by this method it first traps itself in this crystal, by 0.35 eV, which would lower the zero-phonon line by as much. In our tests of an earlier version of this method in GaN, emission peaks were 0.15 to 0.9 eV too low, or 4 to 26% of its gap.", "Where Pt has a partly filled d or f shell, its levels are less sure, since r²SCAN misplaces such a shell.", "With the Fermi level less than 0.78 eV above the valence-band top its energy is below zero, so it would form until it had pushed the Fermi level back.", "The size correction reaches 2.7 eV in the first supercell, so the energy at a charge of +4 and +3 is less sure. HSE06 often makes so wide a gap too narrow, by a few tenths of an eV or, in the widest, by over 2 eV, so levels may lie further from one edge or both than is given, and one just inside the true gap may be missed. The edges' error also passes into the formation energies of charged states, and of those with a shallow or localised carrier.", "The chemical potentials rest on energies at 0 K in r²SCAN, by our DFT code, of the elements, the host and any competing phases, each relaxed within its symmetry and searched for lower magnetic states in small cells. Those phases were picked from lists of known and predicted crystals by earlier calculations and learned potentials' estimates, so one may have been missed. Unmeasured cells that seem to be only the host with a little of the guest weren't counted."], "on HSE06": ["Our DFT code then relaxed the perfect cell and seven of the defect's structures in HSE06, on the same lattice. The perfect cell's atoms moved by up to 0.02 Å, which gained 0.10 eV, and the defect's structures were given the same moves beforehand. The valence-band top and the gap of 5.45 eV are HSE06's by our DFT code for the crystal's own cell, whose atoms were relaxed likewise, but on a k-mesh and with its symmetry kept. That widened the gap by 0.07 eV.", "At each structure's end our DFT code searched for a lower electronic state, with the net spin free. The atoms were held in that search, so it can miss a state that is lower only once they have moved. For the states that count it found none more than 0.03 eV lower.", "With r²SCAN, VASP also relaxed the states that are stable or nearly so in a larger supercell, of 144 atoms whose images lie 12.4 Å apart, and corrected them likewise. That changed their energies by −0.07 eV at +4, +0.01 eV at +3, −0.01 eV at +2, +0.01 eV at +1, −0.01 eV at 0, +0.02 eV at −1 and +0.10 eV at −2. HSE06 wasn't run in that cell, and its energies at those charges are given the same changes. Any other charge takes the change of the nearest one that was repeated.", "As the Fermi level rises through the gap, the defect's charge goes from +4 to +2, then 0, then −2. (+4/+2) lies 0.83 eV above the valence-band top and 4.62 eV below the conduction-band bottom. It takes more than one electron at once (negative U), and there the charge +3 lies 0.31 eV higher. (+2/0) lies 3.43 eV above the valence-band top and 2.02 eV below the conduction-band bottom. It takes more than one electron at once (negative U), and there the charge +1 lies 0.49 eV higher. (0/−2) lies 4.36 eV above the valence-band top and 1.09 eV below the conduction-band bottom. It takes more than one electron at once (negative U), and there the charge −1 lies 0.42 eV higher.", "Counting from the valence-band top, the study from r²SCAN's energies, in HSE06's gap of 5.38 eV on r²SCAN's structure, has (+4/+2) at 0.84 eV; (+2/0) at 3.27 eV; (0/−2) at 4.18 eV.", "At a charge of +4, it has 6 O at 1.97 to 2.07 Å. At a charge of +2, it has 4 O at 1.99 Å. At a charge of 0, it has 3 O at 1.98 to 2.28 Å. At a charge of −2, it has 3 O at 2.17 to 2.57 Å, 1 Hf at 2.51 Å and 1 Zr at 2.64 Å, and one O atom has moved 1.0 Å away from it.", "The defect's own relaxation in HSE06 gained 0.06 eV at +4, 0.04 eV at +3, 0.03 eV at +2, 0.01 eV at +1, 0.02 eV at 0, 0.01 eV at −1 and 0.02 eV at −2.", "The following capture's numbers are only for information, and aren't settled, since one of its two states isn't counted as stable. At a charge of 0 the defect can capture a hole from the valence-band top, which frees 2.94 eV. The atoms then rearrange, by 44.0 amu^½ Å in mass-weighted distance, and give 1.50 eV to phonons, so the emission peaks at 1.44 eV. Of that relaxation, 0.34 eV is the correction for the cell's size, mostly for the ions' polarisation beyond it. The motion and its forces are only those within the cell. An atom moves by 1.5 Å or more, even to the nearest copy of the final structure. Any error in HSE06's gap passes into these energies. So this capture's relaxation probably includes a step from one well to another, which one pair of parabolas doesn't describe, and no phonon energy, Huang–Rhys factor, barrier or width is given. This capture is at the level (+1/0), 2.94 eV above the valence-band top and 2.51 eV below the conduction-band bottom. That isn't among the levels above, since the state at a charge of +1 misses being stable by 0.49 eV where it comes nearest. In that state, with one unpaired electron and 59% of the atoms' spin on one Pt, it has 4 O at 2.05 to 2.23 Å.", "Where Pt has a partly filled d or f shell, its levels are less sure, since its starting structures and spins come from semilocal functionals, and a hybrid too can misplace such a shell.", "HSE06 often makes so wide a gap too narrow, by a few tenths of an eV or, in the widest, by over 2 eV, so levels may lie further from one edge or both than is given, and one just inside the true gap may be missed."], "on DD-RSH-CAM": ["Our DFT code then relaxed the perfect cell and seven of the defect's structures in DD-RSH-CAM, on the same lattice. The perfect cell's atoms moved by up to 0.06 Å, which gained 0.20 eV, and the defect's structures were given the same moves beforehand. The valence-band top and the gap of 6.53 eV are DD-RSH-CAM's by our DFT code for the crystal's own cell, whose atoms were relaxed likewise, but on a k-mesh and with its symmetry kept. That widened the gap by 0.14 eV. DD-RSH-CAM's share of exact exchange falls from 100% at short range to 21% at long range, which is the inverse of the crystal's electronic permittivity, and is half way between at 0.3 Å. Where a band edge is made of d levels whose shell isn't full, DD-RSH-CAM's gap can be far too wide: by 1 to 3 eV in the monoxides from MnO to NiO (Liu et al., 2020, J. Phys.: Condens. Matter 32, 015502). In our tests it is 0.7 eV too wide in TiO₂, whose shell is empty, and in LiCoO₂, whose cobalt has no moment, it is 6.5 eV where HSE06 gives 4.2.", "At each structure's end our DFT code searched for a lower electronic state, with the net spin free. The atoms were held in that search, so it can miss a state that is lower only once they have moved. For the states that count it found none more than 0.03 eV lower.", "With r²SCAN, VASP also relaxed the states that are stable or nearly so in a larger supercell, of 144 atoms whose images lie 12.4 Å apart, and corrected them likewise. That changed their energies by −0.07 eV at +4, +0.01 eV at +3, −0.01 eV at +2, +0.01 eV at +1, −0.01 eV at 0, +0.02 eV at −1 and +0.10 eV at −2. DD-RSH-CAM wasn't run in that cell, and its energies at those charges are given the same changes. Any other charge takes the change of the nearest one that was repeated.", "As the Fermi level rises through the gap, the defect's charge goes from +4 to +2, then 0, then −2. (+4/+2) lies 1.39 eV above the valence-band top and 5.14 eV below the conduction-band bottom. It takes more than one electron at once (negative U), and there the charge +3 lies 0.41 eV higher. (+2/0) lies 4.19 eV above the valence-band top and 2.34 eV below the conduction-band bottom. It takes more than one electron at once (negative U), and there the charge +1 lies 0.37 eV higher. (0/−2) lies 5.09 eV above the valence-band top and 1.43 eV below the conduction-band bottom. It takes more than one electron at once (negative U), and there the charge −1 lies 0.40 eV higher.", "Counting from the valence-band top, the study from r²SCAN's energies, in HSE06's gap of 5.4 eV, has (+4/+2) at 0.84 eV; (+2/0) at 3.27 eV; (0/−2) at 4.18 eV. That puts (+4/+2) 4.54 eV, (+2/0) 2.11 eV and (0/−2) 1.19 eV below HSE06's conduction-band bottom.", "At a charge of +4, it has 6 O at 1.97 to 2.06 Å. At a charge of +2, it has 4 O at 1.99 Å. At a charge of 0, it has 3 O at 1.98 to 2.27 Å. At a charge of −2, it has 3 O at 2.17 to 2.57 Å and 1 Hf at 2.51 Å, and one O atom has moved 0.9 Å away from it.", "The defect's own relaxation in DD-RSH-CAM gained 0.23 eV at +4, 0.14 eV at +3, 0.13 eV at +2, 0.05 eV at +1, 0.07 eV at 0, 0.03 eV at −1 and 0.06 eV at −2.", "The following capture's numbers are only for information, and aren't settled, since one of its two states isn't counted as stable. At a charge of 0 the defect can capture a hole from the valence-band top, which frees 3.82 eV. The atoms then rearrange, by 44.2 amu^½ Å in mass-weighted distance, and give 1.71 eV to phonons, so the emission peaks at 2.11 eV. Of that relaxation, 0.34 eV is the correction for the cell's size, mostly for the ions' polarisation beyond it. The motion and its forces are only those within the cell. An atom moves by 1.5 Å or more, even to the nearest copy of the final structure. Any error in DD-RSH-CAM's gap passes into these energies. So this capture's relaxation probably includes a step from one well to another, which one pair of parabolas doesn't describe, and no phonon energy, Huang–Rhys factor, barrier or width is given. This capture is at the level (+1/0), 3.82 eV above the valence-band top and 2.70 eV below the conduction-band bottom. That isn't among the levels above, since the state at a charge of +1 misses being stable by 0.37 eV where it comes nearest. In that state, with one unpaired electron and 59% of the atoms' spin on one Pt, it has 4 O at 2.05 to 2.23 Å.", "Where Pt has a partly filled d or f shell, its levels are less sure, since its starting structures and spins come from semilocal functionals, and a hybrid too can misplace such a shell."]}, "run_times": ["HSE06 single point, with a search for lower states, in our DFT code, 2 runs (72 to 73 atoms): 518 to 1,455 s each on 8 vCPUs (AMD EPYC, Intel Xeon).", "HSE06 relaxation, with a search for lower states, in our DFT code, 9 runs (72 to 73 atoms): 307 to 1,701 s each on 8 vCPUs (AMD EPYC, Intel Xeon).", "HSE06 band edges of the host in our DFT code (12 atoms): 26 s on 16 vCPUs (AMD EPYC).", "HSE06 relaxation of the host's own cell in our DFT code (12 atoms): 180 s on 8 vCPUs (Intel Xeon).", "HSE06 band edges of the host in our DFT code (12 atoms): 40 s on 8 vCPUs (AMD EPYC).", "DD-RSH-CAM single point, with a search for lower states, in our DFT code, 2 runs (72 to 73 atoms): 738 to 1,690 s each on 8 vCPUs (AMD EPYC, Intel Xeon).", "DD-RSH-CAM relaxation, with a search for lower states, in our DFT code, 9 runs (72 to 73 atoms): 609 to 6,039 s each on 8 vCPUs (AMD EPYC, Intel Xeon).", "DD-RSH-CAM band edges of the host in our DFT code (12 atoms): 32 s on 16 vCPUs (AMD EPYC).", "DD-RSH-CAM relaxation of the host's own cell in our DFT code (12 atoms): 278 s on 8 vCPUs (Intel Xeon).", "DD-RSH-CAM band edges of the host in our DFT code (12 atoms): 132 s on 8 vCPUs (AMD EPYC).", "HSE06 single point of a reference in our DFT code (1 atoms): 17 s on 8 vCPUs (AMD EPYC).", "r²SCAN single point, with a search for lower states, in our DFT code, 5 runs (72 to 73 atoms): 61 to 90 s each on 8 vCPUs (AMD EPYC, Intel Xeon).", "r²SCAN single point of a reference in our DFT code (1 atoms): 3 s on 8 vCPUs (AMD EPYC).", "G₀W₀ of the host in our DFT code (12 atoms): 62 s on 16 vCPUs (Intel Xeon).", "G₀W₀ of a doped supercell in our DFT code, 4 runs (73 atoms): 58 to 66 s each on 16 vCPUs (AMD EPYC)."]}